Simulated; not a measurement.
{"what": "Modifying a surface, as before an etch: added F, on bare GaN(10-10)", "coverage": "12 F atoms in the cell, which is 12.2 per nm², or 2 for each (1×1) cell of the unreconstructed face", "series": "The coverage changes, through 2, 4, 6, 8, 12 and 18 in the cell.", "method": "Plane-wave PAW DFT in our DFT code, with a smooth cutoff centred on 570 eV, a Γ-centred 2×2 mesh, a dipole correction, and Gaussian smearing of 0.02 eV, extrapolated to zero. Slabs and gases were relaxed in r²SCAN+rVV10. RPBE, rev-vdW-DF2 and HSE06 are single points on the r²SCAN+rVV10 structures and lattice, and of those only rev-vdW-DF2 has dispersion. The cell keeps the untreated lattice, so a modified layer can be strained. Energies have no zero-point, thermal or spin–orbit terms, and none is a barrier. Each slab's energy had a search for lower electronic states, spin-polarised ones included (a lighter one in HSE06). Each gas is the lowest of a few shapes, in each functional's own lowest spin, which needn't be the measured ground state.", "starting_surface": "Ga₄₈N₄₈, over 98.6 Å². The slab was cut from the bulk crystal, with 4 bilayers and a bare, relaxed back. The lowest 2 are held.", "search": "Basin hopping with short anneals, on the learned potentials PET-MAD-XS and PET-MAD-S (1.6), which have no spin, tried 16,960 structures, with the added atoms on the surface, in its bonds and beneath it. From the lowest, 400 more were tried on another learned potential. In at least one round the lowest there didn't count, as part of its layer had come off or stood too high. The lowest structures on like materials, at a lower coverage (repeated at other sites), at a neighbouring coverage (after a further search) and with other added elements were also tried here, first on a learned potential. The structure shown was missed by this coverage's own search, and made from the lowest on a material with other elements of the same groups. The surface's own atoms could move, but none was added or lost. A structure didn't count if a molecule had come off, if two like added atoms had bonded, if one lay among the held atoms, or if it stood over 6 Å above the starting top. DFT calculated 21 of them and relaxed 11, with PET-MAD-S choosing the optimiser's steps. DFT ranked them without spin, apart from the few that had a search for lower states, and then tried 8 of the others again with spin. The lowest in this cell needn't be the real surface's form, nor one that it can reach.", "known_errors": "This surface's values haven't been checked against measurements. On elemental metals, r²SCAN+rVV10 overbound 14 measured adatoms by a mean 12% of their bonds (0.41 eV), and RPBE erred by 5%. Against nine measured enthalpies of reactions among main-group gases, the bare electronic energies were off by a mean 2% (0.16 eV) in r²SCAN+rVV10, 8% in RPBE, 5% in rev-vdW-DF2 and 2% in HSE06. Against four of tungsten's fluorides, which also lack spin–orbit coupling, r²SCAN+rVV10 overbound by a mean 7% (0.9 eV). Removal energies haven't been checked against measurements, and aren't etch rates. They can jump by several eV between coverages, with how well the hole heals. Of about 1,600 whose remaining atoms another calculation also reached, a fifth were over 10% lower with the rest in its lowest known form. RPBE's removal energies can be far below the others'. In one test each on Si, TiN and HfO₂, relaxing the slabs in RPBE at its own volume raised them by 1, 5 and 19% (up to 0.65 eV), which closed under a fifth of that difference. A second search, twice as hard and from another seed, ended over 0.05 eV a cell above or below the first in 3 of 78 plain overlayers, and in 33 of 76 rebuilt layers. Those 33 differed by a median 3% of the mean reaction energy (0.04 eV), and four by over 10%. On the same structures and one k-point, VASP differed from our DFT code by a mean 0.7% in both 173 reaction energies (0.01 eV) and 100 removal energies (0.03 eV). Lower structures can still have been missed. A rebuilt layer's shift of levels depends on the structure that its search ended in, which all the methods share. In 76 such layers a second search moved it by a mean 22% (0.24 eV) in r²SCAN+rVV10, and by up to 2 eV, with a change of sign. It moved 78 plain overlayers' shifts by a mean 4%, and seven of those by 0.05 to 0.5 eV.", "lowest_structure_in_r²SCAN+rVV10": "Back bonds broken in the cell: 14. Added atoms that lie beneath a neighbour: 0. Atoms other than H, N, O, S and halogens that lie over 1.2 Å from the starting places that they best match: 3 Ga (up to 4.1 Å; 3 lifted by over 1.5 Å, and at most 2.2). New bonds among the surface's own atoms: 3 N–N and 3 Ga–N. Formed, and still on the surface: 1 N₃.", "reaction_energies_eV (negative is downhill)": [{"reaction": "1/2 F₂(g) → F(surface)", "mean_from_the_starting_surface": {"r²SCAN+rVV10": -3.46, "RPBE": -3.07, "rev-vdW-DF2": -3.25, "HSE06": -3.32}, "methods_on_its_sign": "they agree", "mean_from_8_to_12_in_the_cell": {"r²SCAN+rVV10": -3.21, "RPBE": -2.8, "rev-vdW-DF2": -3.02, "HSE06": -3.08}}, {"reaction": "F(g) → F(surface)", "mean_from_the_starting_surface": {"r²SCAN+rVV10": -4.32, "RPBE": -4.05, "rev-vdW-DF2": -4.43, "HSE06": -4.09}, "methods_on_its_sign": "they agree"}, {"reaction": "HF(g) → F(surface) + 1/2 H₂(g)", "mean_from_the_starting_surface": {"r²SCAN+rVV10": -0.65, "RPBE": -0.37, "rev-vdW-DF2": -0.54, "HSE06": -0.41}, "methods_on_its_sign": "they agree"}], "taking_off_an_atom": {"about": "The energy to take one atom of the surface into the gas, alone or with ligands from within 5 Å. PET-MAD-S ranked up to 12 unlike atoms that have enough within that reach, mostly with only their own and the nearest others, and DFT relaxed what the easiest of those left behind. That had no further search, so each value is an upper bound on its reaction's energy in this cell. A lone atom was taken from a modified site. Bonds and moves are net changes, since a like atom can drop into the hole. Only these products were tried.", "from_this_surface": [{"leaves_as": "GaF₃(g)", "its_unpaired_electrons_in_r²SCAN+rVV10": 0, "energy_eV": {"r²SCAN+rVV10": 3.41, "RPBE": 1.76, "rev-vdW-DF2": 2.79, "HSE06": 2.62}, "methods_on_the_sign": "they agree", "bonds_cut": {"Ga–N": 1, "Ga–F": 3}, "net_bonds_gained_by_the_rest": {"Ga–F": 1}, "its_ligands": "It had 3 of its 3 ligands already.", "atoms_tried": 8, "largest_move_of_the_rest_Å": 1.23}]}, "the_modified_layer": {"about": "All in r²SCAN+rVV10, as means over each group. For the surface's own atoms, two numbers are the values before and after the modification. Bonds are judged by distance. A back bond joins two of the starting surface's atoms, other than H and terminal groups, and counts as broken once it's 25% longer, its N is within 1.2 Å of another, or another atom has gone into it. ICOHP (more negative for a stronger covalent bond, and not a bond energy) and the bond order ICOBI come from our DFT code's own, still provisional projection, and compare only between bonds of the same elements. Bader's charges are left out where their basins are in doubt. Löwdin's depend on the projection, and show only trends.", "added_atoms": [{"atoms": "9 F, bonded to 2 Ga", "height_over_those_Å": 0.63, "Bader_charge_e": -0.75, "Löwdin_charge_e": -0.43, "F–Ga": {"length_Å": 1.938, "range_Å": [1.83, 2.15], "ICOHP_eV": -4.35, "ICOBI": 0.39}}, {"atoms": "3 F, bonded to 1 Ga", "height_over_those_Å": 1.24, "Bader_charge_e": -0.72, "Löwdin_charge_e": -0.48, "F–Ga": {"length_Å": 1.734, "ICOHP_eV": -7.47, "ICOBI": 0.72}}], "lowest_and_highest_added_atom_over_the_starting_top_Å": [-1.12, 2.99], "mean_distance_to_the_nearest_like_added_atom_Å": {"F": 2.71}, "the_surface's_atoms": [{"atoms": "7 Ga, bonded to 1 F of the added atoms", "rise_Å": 0.03, "Bader_charge_e": [1.62, 1.77], "change_of_Löwdin_charge_e": 0.11, "back_bonds_an_atom": {"before": 3.6, "kept": 3.0, "broken": 0.6}, "kept_back_bonds": {"to": "N", "length_Å": [1.909, 1.916], "ICOHP_eV": [-6.14, -5.99], "ICOBI": [0.744, 0.695]}}, {"atoms": "1 Ga, bonded to 2 F of the added atoms", "rise_Å": -0.01, "Bader_charge_e": [1.68, 1.78], "change_of_Löwdin_charge_e": 0.15, "back_bonds_an_atom": {"before": 4.0, "kept": 3.0, "broken": 1.0}, "kept_back_bonds": {"to": "N", "length_Å": [1.952, 2.025], "ICOHP_eV": [-5.54, -5.04], "ICOBI": [0.639, 0.61]}}, {"atoms": "3 lifted Ga, bonded to 4 F of the added atoms", "rise_Å": 2.16, "Bader_charge_e": [1.55, 2.03], "change_of_Löwdin_charge_e": 0.41, "back_bonds_an_atom": {"before": 3.0, "kept": 0.0, "broken": 3.0, "new": {"N": 1.0}}}], "broken_back_bonds_in_the_cell": 14}, "levels_eV": {"about": "The edges are the highest filled and lowest empty levels on the mesh, from the vacuum over the top face. The whole slab's are often states of its untreated back, so the upper half's take only levels with a third or more of their weight above about the starting slab's middle, and can jump by 1 eV or more as a level crosses that share. They are a thin slab's, which may be surface states, and aren't the bulk's ionisation energy or electron affinity.", "edges": {"r²SCAN+rVV10": {"before": {"whole_slab": [-5.87, -3.91], "upper_half": [-5.87, -3.91]}, "after": {"whole_slab": [-6.48, -5.75], "upper_half": [-6.48, -4.71]}}, "HSE06": {"before": {"whole_slab": [-6.27, -3.46], "upper_half": [-6.27, -3.46]}, "after": {"whole_slab": [-7.05, -5.5], "upper_half": [-7.05, -4.32]}}}, "rise_of_the_vacuum_level_over_the_held_atoms'_potential": {"r²SCAN+rVV10": 2.01, "RPBE": 2.0, "rev-vdW-DF2": 1.91, "HSE06": 2.21}}, "other_structures": {"others_that_r²SCAN+rVV10_relaxed_to_within_0.01_to_0.2_eV_a_cell": 0, "some_with_other_sites_or_bonds (which needn't be the next lowest)": [{"r²SCAN+rVV10_energy_above_this_one_eV_a_cell": 2.35, "added_atoms": "7 F bonded to 2 Ga; 4 F bonded to 1 Ga; 1 F bonded to 2 Ga, with at least one of those over 0.6 Å above it. Broken bonds of the surface's own: 18. New ones: 5."}]}, "structure": {"about": "Relaxed in r²SCAN+rVV10, in Cartesian Å, and without its 48 deepest atoms.", "cell": [[10.845, 0.0, 0.0], [-4.937, 9.095, 0.0], [0.0, 0.0, 29.0]], "added": ["F -0.39 5.92 14.12", "F 3.33 1.77 14.09", "F 8.69 3.48 13.93", "F 6.44 2.05 13.87", "F 5.20 3.86 13.00", "F 0.22 3.20 12.94", "F 0.40 9.02 12.92", "F 7.75 5.36 12.83", "F 8.71 0.95 12.78", "F 1.68 6.42 11.18", "F 4.92 8.03 11.08", "F 7.41 6.07 10.02"], "others": ["Ga 4.73 1.82 13.08", "Ga -1.05 4.74 13.06", "N -2.58 8.09 13.01", "Ga 7.06 3.63 13.00", "N -2.92 8.70 12.14", "N 1.68 0.32 11.19", "N 7.31 3.12 11.17", "N 4.58 1.69 11.17", "N -0.84 4.74 11.15", "Ga 8.26 1.39 11.14", "Ga 0.25 3.11 11.07", "Ga 0.49 9.01 11.04", "N 4.18 5.60 11.01", "Ga 5.57 3.08 10.33", "Ga 3.20 7.31 10.32", "N 7.22 0.01 10.28", "Ga 2.89 1.65 10.28", "Ga 8.38 4.41 10.26", "N -0.91 1.76 10.23", "Ga 0.07 6.13 10.22", "N -0.65 7.82 10.20", "N 1.86 3.18 10.19", "Ga 0.06 0.14 10.18", "N 4.61 4.87 10.13", "N 5.89 2.48 8.46", "Ga 6.83 0.71 8.46", "Ga 1.57 3.79 8.45", "Ga -0.93 8.36 8.44", "N 0.61 5.50 8.43", "N 3.10 0.98 8.43", "N -4.62 8.53 8.42", "N 8.67 4.00 8.40", "N 3.41 7.01 8.38", "Ga -1.22 2.29 8.38", "Ga -3.71 6.85 8.28", "Ga 4.32 5.33 8.25", "Ga 1.68 6.84 7.51", "Ga 4.20 2.27 7.51", "Ga 6.97 3.77 7.50", "Ga 4.49 8.35 7.50", "N 8.51 0.97 7.49", "Ga 1.42 0.81 7.49", "Ga -1.07 5.31 7.49", "N -2.00 7.03 7.48", "N 0.78 8.56 7.47", "N 6.06 5.50 7.46", "N 0.46 2.49 7.46", "N 3.25 3.97 7.45"]}, "run_times": ["r²SCAN+rVV10 relaxation of the starting surface in our DFT code, with other functionals' single points (96 atoms): 776 s on 16 vCPUs (AMD EPYC).", "r²SCAN+rVV10 relaxations of a gas in our DFT code, with other functionals' single points, 5 runs (1 to 4 atoms): 29 to 1,851 s each on 8 vCPUs (AMD EPYC, Intel Xeon).", "relaxations with the treatment undone, on the learned potential PET-MAD-S (1.6): 23 s on 16 vCPUs (AMD EPYC 9755).", "HSE06 single points in our DFT code, from r²SCAN+rVV10's states, 2 runs (96 to 108 atoms): 29 to 71 s each on one H100.", "basin hopping on the learned potentials PET-MAD-XS and PET-MAD-S (1.6), 4 runs (108 atoms): 3,314 to 4,842 s each on 16 vCPUs (AMD EPYC).", "random changes to structures, with no calculation, 2 runs: 8 to 10 s each on 4 vCPUs (AMD EPYC, Intel Xeon).", "relaxations with a learned potential, and not DFT, 8 runs (108 atoms): 2 to 36 s each on one shared H100.", "r²SCAN+rVV10 relaxations of a coverage's candidates in our DFT code, with other functionals' single points, 3 runs (108 atoms): 1,303 to 2,571 s each on 16 vCPUs (AMD EPYC, AMD EPYC 9755).", "r²SCAN+rVV10 relaxations of the surfaces that products leave behind, in our DFT code, with other functionals' single points (104 atoms): 1,320 s on 16 vCPUs (AMD EPYC 9755)."]}